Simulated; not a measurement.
{"formula": "MoCrNi2", "space_group": "P4/mmm", "property": "magnetic ordering temperature, exchange couplings and magnons", "method": {"name": "r²SCAN linear response, with a classical Monte Carlo", "program": "The DFT code and UppASD 6.0.2"}, "notes": ["The spins are turned slightly, with all the electrons free to relax, and the energy is mapped on E = −Σ J e·e over pairs of unit vectors, so a positive J favours parallel spins.", "The Curie–Weiss temperature is much rougher than an ordering temperature, and can have the wrong sign where couplings compete.", "A coupling's neighbours are the number of such pairs that an atom of its first site has, on average.", "The remaining notes are on the crystal's structure and ground state.", "r²SCAN puts the magnetic metals Cr, Fe and Co too low in energy beside many of their compounds, so one that has been made can seem unstable, most of all where that element is among its competing phases.", "r²SCAN can give a metal moments that are too large, or that the real one lacks, and can choose the wrong order."], "values": {"curie_temperature_K": 1460, "mean_field_temperature_K": 1710, "curie_weiss_temperature_K": 1710, "model_keeps_the_order": true, "magnon_bandwidth_meV": 774, "spin_wave_stiffness_meV_Å2": 2330, "exchange_stiffness_pJ_per_m": 31, "mean_spins_with_what_they_induce_μB": {"Cr": 1.62}, "chief_couplings": [{"pair": "Cr–Cr", "distance_Å": 3.59, "neighbours": 4, "J_meV": 23.7}, {"pair": "Cr–Cr", "distance_Å": 3.77, "neighbours": 2, "J_meV": 26.8}, {"pair": "Cr–Cr", "distance_Å": 5.08, "neighbours": 4, "J_meV": 37.2}, {"pair": "Cr–Cr", "distance_Å": 5.21, "neighbours": 8, "J_meV": 15.1}, {"pair": "Cr–Cr", "distance_Å": 6.32, "neighbours": 8, "J_meV": -1.0}, {"pair": "Cr–Cr", "distance_Å": 7.18, "neighbours": 4, "J_meV": 2.1}, {"pair": "Cr–Cr", "distance_Å": 10.15, "neighbours": 4, "J_meV": 5.2}]}, "structure": {"cell": {"a": 3.589, "c": 3.772}, "sites": [["Mo", "1a", 0, 0, 0], ["Cr", "1c", 0.5, 0.5, 0], ["Ni", "2e", 0, 0.5, 0.5]], "relaxed_in": "r²SCAN", "starting_structure": "a calculated one from the Alexandria database"}, "ground_state": {"method": "r²SCAN", "program": "dft", "energy_above_hull_meV_per_atom": 104, "magnetic_order": "ferrimagnetic"}, "notes_on_the_results": {"notes": ["In this calculation it is a metal. The moments on Mo (0.72 μB) and Ni (0.15 μB) count as induced, and not as spins. Induced moments are by Hirshfeld's partitioning.", "All of one atom's couplings add up to: Cr +441 meV. The model fades them out between 12 and 24 Å, and each sum is of the faded ones, though the chief couplings are given whole.", "In the model this order is stable against every small turn, so no spiral, canting or other order lies lower.", "The magnons are from linear spin-wave theory without anisotropy. Their stiffness is the geometric mean of three principal values that run from 1400 to 3000 meV Å². The higher magnons would be broadened by the electrons' spin flips.", "The response is on a k-mesh of 2,000 points, with a smearing of 0.1 eV.", "A metal's distant couplings converge slowly. In our test on 142 metals of up to 16 atoms, by the force theorem, a k-mesh 1.5 times as fine, with the couplings faded out by 36 Å, changed the mean-field temperature by a median 1%. It changed those stiffnesses and magnon speeds that we would give as values by a median 3%, and one in ten by over 14%, and it reversed the order's stability against small turns in 9 of the metals."]}, "run_times": {"this_property": ["r²SCAN single point (4 atoms, 288 k-points, spin-polarised, light settings): 5 s on 4 vCPUs (Intel Xeon).", "r²SCAN single point with exchange couplings (4 atoms, 2,000 k-points, spin-polarised): 5.2 min on 4 vCPUs (Intel Xeon).", "UppASD, classical Heisenberg Monte Carlo temperature scan with the model's ground state and spin waves (1 spin and 602 couplings per cell, supercells of some thousands of spins): 3.5 min on 4 vCPUs (AMD EPYC).", "Together these used 35 vCPU-minutes."]}}